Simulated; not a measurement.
{"formula": "SiP2O7", "space_group": "P6_3/m", "property": "point defect", "of": {"defect": "O vacancy", "site": ["O", "12i", 0.0637, 0.3298, 0.086]}, "method": {"name": "r²SCAN supercell at one k-point, searched from several starting structures in PBEsol, corrected for its size, and set against HSE06's band edges", "program": "VASP 6.6.1, with our DFT code for the band edges and the permittivity, and pydefect 0.10.1 for the correction", "known_error": "Seven anion vacancies' levels were 0.6 eV from measured ones on average; formation energies were 0.5 eV off for Schottky and Frenkel pairs, nearly all in halides, and a like calculation of neutral oxygen vacancies was 0.8 eV off."}, "notes": ["The remaining notes are on the crystal's structure and ground state.", "A real form can lie above another if it is made at high pressure or temperature. DFT can also misrank two forms, as r²SCAN puts rutile above anatase, and hcp Co above bcc.", "The gap in r²SCAN is typically 20 to 30% too narrow, by our tests."], "caution": "Some of these results are doubtful; see the notes after them.", "structure": {"cell": {"a": 4.718, "c": 12.032}, "sites": [["Si", "2b", 0, 0, 0], ["P", "4f", "1/3", "2/3", 0.12], ["O", "2c", "1/3", "2/3", 0.25], ["O", "12i", 0.0637, 0.3298, 0.086]], "relaxed_in": "r²SCAN", "starting_structure": "a measured one from the Crystallography Open Database"}, "values": {"stable_charges": null, "transition_levels": null, "formation_energy_with_fermi_level_at_valence_band_top_eV": null, "formation_energy_with_fermi_level_in_mid_gap_eV": null}, "ground_state": {"method": "r²SCAN", "program": "our DFT code", "energy_above_hull_meV_per_atom": 6, "magnetic_order": "none"}, "notes_on_the_results": {"notes": ["Charges from +2 to −2 were calculated, in a supercell of 80 atoms whose images lie 9.4 Å apart. There, at one mean-value k-point, away from Γ, VASP relaxed 13 defect structures with PBEsol, and then, with r²SCAN, the best at each charge that the defect held. A relaxation stops, often at its first step in the second functional, once it is predicted to gain under 4 meV more in the first or 8 meV in the second, and that gain is counted. One that runs out of steps may have up to 50 meV left. The size correction (after Kumagai and Oba) uses a static permittivity of 5.6 to 6.1 by axis. Of two sites it is on the one that is lowest at a charge of +2, by 0.07 eV in PBEsol. Its other charges were started only there, and on another site its levels may differ.", "The band edges are HSE06's, by our DFT code, 8.2 eV apart. Aligned by the mean electrostatic potential, HSE06's valence-band top lies 0.90 eV below r²SCAN's, and its conduction-band bottom 0.32 eV above r²SCAN's, whose gap is 6.96 eV with the supercell's settings. Unless it is said below, a deep level stays put while those edges move, so its depth changes by that edge's shift.", "The defect's levels aren't settled, since at a charge of −2 the whole cell rearranged. Started from the same rearrangement, the perfect supercell gains nothing that matters in PBEsol, so the rearrangement is the defect's own, and reaches too far for this cell.", "The study goes on without counting those runs of the defect, so none of the numbers below is settled. That leaves no calculated state at a charge of −2, though one there may be stable. It may lie far lower, so any formation energy below may be far too high, and any charge beyond those that were calculated is a guess. As the Fermi level rises through the gap, the defect's charge goes from +2 to +1, then 0, then −1. (+2/+1) lies 1.60 eV above the valence-band top and 6.58 eV below the conduction-band bottom. (+1/0) lies 2.68 eV above the valence-band top and 5.51 eV below the conduction-band bottom. (0/−1) lies 6.81 eV above the valence-band top and 1.38 eV below the conduction-band bottom.", "At a charge of +2, its nearest P (at first 1.51 Å away) moves about 0.6 Å outwards, and its nearest Si (at first 1.77 Å away) moves about 0.35 Å outwards. At a charge of +1, with one unpaired electron and 45% of the atoms' spin on one P, its nearest P (at first 1.51 Å away) moves about 0.15 Å outwards, and its nearest Si (at first 1.77 Å away) moves about 0.3 Å outwards. At a charge of 0, its nearest P (at first 1.51 Å away) moves about 0.2 Å inwards, and its nearest Si (at first 1.77 Å away) moves about 0.05 Å outwards. At a charge of −1, with one unpaired electron and 43% of the atoms' spin on one Si, its nearest P (at first 1.51 Å away) moves about 0.25 Å inwards, and its nearest Si (at first 1.77 Å away) moves about 0.05 Å outwards.", "Formation energy, not settled: 1.73 eV with the Fermi level in mid-gap (−2.55 eV at the valence-band top and 0.35 eV at the conduction-band bottom), under the conditions of growth that favour the defect most, with a chemical potential, counted from the element at 0 K, of −3.14 eV for O, in equilibrium with elemental P and solid Si₅O(PO₄)₆ from the Materials Project. Under the conditions that favour it least, it costs 2.04 eV more. Where the energy is below zero, the defect would form until it had moved the Fermi level.", "At a charge of +1 the defect can capture an electron from the conduction-band bottom, which frees 5.51 eV. Its luminescence isn't settled, since its levels aren't, so these numbers are only for information. The atoms then move, by 4.6 amu^½ Å in mass-weighted distance, and give 2.23 eV to phonons, so the emission peaks at 3.28 eV. Of that relaxation, 0.43 eV is the correction for the cell's size, mostly for the ions' polarisation beyond it. The motion and its forces are only those within the cell. By the forces that set off that motion, the phonons' mean energy is 87 meV, and so the Huang–Rhys factor is 26. That makes the band 1.04 eV wide at half its height in the cold, and 1.08 eV at 300 K. The two states' parabolas cross 1.2 eV up, which is the classical barrier to capture without light. Any error in HSE06's gap passes into these energies.", "At a charge of −2 at least one starting structure didn't settle, or rearranged the whole cell, and is left out.", "These further numbers aren't settled. A state at a charge of −2 isn't counted, since the whole cell rearranged. If it is counted, then by r²SCAN's own states, at +2, +1, 0, −1 and −2, (0/−2) lies 1.51 eV below the conduction-band bottom.", "The remaining notes are on the crystal's structure and ground state.", "The crystal's relaxation began in space group P6_3 with 20 atoms in the primitive cell, and ended within 0.03 Å of the higher symmetry of space group P6_3/m.", "The crystal lies 6 meV per atom above another structure of this formula, a measured one (COD 8103663) in space group P2_1/c."]}, "run_times": {"this_property": ["Our DFT code, r²SCAN single point (20 atoms, 50 k-points): 8 s on 4 vCPUs (AMD EPYC).", "Our DFT code, HSE06 single point with band energies (20 atoms, 32 k-points, bands at 1 k-point): 27 s on 16 vCPUs (AMD EPYC).", "Our DFT code, r²SCAN single point with band energies (20 atoms, 108 k-points, bands at 4 k-points): 10 s on 4 vCPUs (AMD EPYC).", "Our DFT code, r²SCAN DFPT Γ-point phonons, permittivity and Born charges with their ground state (20 atoms, 50 k-points, further k-points of its own for the field's response): 24 s on 16 vCPUs (AMD EPYC).", "pydefect, finite-size charge corrections, 15 runs: 2 to 3 s each on 4 vCPUs, summing to 34 s.", "Its runs, timed or not, include those on the perfect crystal, and any on an element, but not those behind its hull of competing phases."]}}